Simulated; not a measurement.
{"formula": "TiWFe4", "space_group": "F-43m", "property": "magnetic ground state among collinear orders", "method": {"name": "r²SCAN", "program": "dft", "known_error": "On metals of V to Ni other than oxides and halides in our tests, it told rightly whether a magnet has a net moment or is an antiferromagnet in 82 of 96, made strong magnets' net moments 14% too large on average, and gave moments to 13 of 22 that have no magnetic order. Its competing phases and elements may have used any of our builds. Put on one zero, their energies agreed within 0.13 meV per atom in nine of ten, but about one magnetic run in fifty ended in another state."}, "notes": ["The moments are spins alone, and a site's is that within a sphere whose radius is about 0.4 of its atom's shortest bond.", "The values with spin–orbit coupling rest on a further run, with no atom moved and the spins started along c. All the others leave it out.", "The polarisation is averaged over about 0.1 eV.", "Moments that are too large can reverse the polarisation's sign, as they do in iron.", "r²SCAN puts the magnetic metals Cr, Fe and Co too low in energy beside many of their compounds, so one that has been made can seem unstable, most of all where that element is among its competing phases.", "In our tests r²SCAN made most magnetic metals' net moments too large, a few by over half. A weak moment can be several times too large, and even a large one may not be real."], "caution": "Some of these results are doubtful; see the notes after them.", "structure": {"cell": {"a": 6.77}, "sites": [["Ti", "4a", 0, 0, 0], ["W", "4c", 0.25, 0.25, 0.25], ["Fe", "16e", 0.6247, 0.6247, 0.6247]], "relaxed_in": "r²SCAN", "starting_structure": "a calculated one from the Alexandria database"}, "values": {"magnetic_order": "ferromagnetic", "kind_of_order_is_decided_in_this_method": true, "net_moment_μB_per_formula_unit": 8.91, "magnetisation_T": 1.34, "site_moments_μB": {"Ti": -0.33, "W": -0.03, "Fe": 2.46}, "spin_polarisation_at_fermi_level_percent": 49, "with_spin_orbit": {"sizes_of_spin_moments_μB": {"Ti": 0.32, "Fe": 2.45}, "net_spin_moment_μB_per_formula_unit": 8.9}, "without_it_on_the_same_k_points": {"sizes_of_spin_moments_μB": {"Ti": 0.29, "Fe": 2.46}, "net_spin_moment_μB_per_formula_unit": 9.01}, "list_of_orders": [{"order": "parallel spins", "energy_meV_per_magnetic_atom": 0}, {"order": "spins opposed in 1/4 of the Fe–Fe pairs at 2.39 Å and half at 4.15 Å", "energy_meV_per_magnetic_atom": 27}, {"order": "spins opposed in 1/3 of the Fe–Fe pairs at 2.39 Å and 2/3 at 4.15 Å", "energy_meV_per_magnetic_atom": 104}, {"order": "spins opposed in 2/3 of the Fe–Fe pairs at 2.39 Å and 2/3 at 4.15 Å", "energy_meV_per_magnetic_atom": 217}]}, "ground_state": {"method": "r²SCAN", "program": "dft", "energy_above_hull_meV_per_atom": 133}, "notes_on_the_results": {"notes": ["By their coarse meshes of k-points, the list's energies can be several meV off.", "The opposed moments on Ti are too small to count in the order's name, and over 0.5 μB they would make it ferrimagnetic.", "This is the lowest state found from nine collinear starts. The list's distances and energies, per Fe, are from rougher runs with fewer k-points, on the structure relaxed from parallel spins. With the two compared states relaxed and with the full k-points, the best other state lies 23 meV per Fe higher. The list leaves out further states, from +67 up."]}}